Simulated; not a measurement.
{"formula": "LaMg3Ni8", "space_group": "R3m", "property": "Bader charges", "method": {"name": "r²SCAN, with Bader's analysis of the density", "program": "our DFT code", "known_error": "In our tests on over 100 crystals, our DFT code's and VASP's mean charges of an element differed by 0.01 e in the median, and by about 0.3 e at most, in perchlorates, where our DFT code's match a calculation with all the electrons."}, "notes": ["Sites are numbered by element in the order of the structure's list, and are given only where an element's atoms differ by 0.05 e or more.", "A Bader charge is not an oxidation state: in a salt it's usually smaller, and in an alloy it also counts how the atoms share the space.", "Our own script averages the atoms' charges, and gives any maximum of the density on a bond between two like atoms of a non-metal or metalloid to those atoms.", "Electrons between the atoms, as in an electride, count as an atom's unless the density has a maximum there."], "caution": "The crystal's structure or ground state is in some doubt; see the notes after the results.", "structure": {"cell": {"a": 4.862, "c": 24.281}, "sites": [["La", "3a", 0, 0, 0], ["Mg", "3a", 0, 0, 0.129], ["Mg", "3a", 0, 0, 0.4958], ["Mg", "3a", 0, 0, 0.612], ["Ni", "3a", 0, 0, 0.3103], ["Ni", "3a", 0, 0, 0.8119], ["Ni", "9b", 0.1657, 0.8343, 0.3988], ["Ni", "9b", 0.1693, 0.8307, 0.8917]], "relaxed_in": "r²SCAN", "starting_structure": "a calculated one from the Alexandria database"}, "values": {"mean_charges_e": {"La": 1.14, "Mg": 1.57, "Ni": -0.73}, "charges_of_unlike_sites_e": {"Ni1": -0.7, "Ni2": -0.77, "Ni3": -0.66, "Ni4": -0.8}, "mean_basin_volumes_Å3": {"La": 19.6, "Mg": 5.8, "Ni": 16.1}}, "ground_state": {"method": "r²SCAN", "program": "our DFT code", "energy_above_hull_meV_per_atom": 16, "magnetic_order": "ferromagnetic", "kind_of_order_is_decided_in_this_method": false}, "notes_on_the_results": {"notes": ["The remaining notes are on the crystal's structure and ground state.", "The magnetic order is undecided, since the lowest states are too close to rank with confidence. DFT often gives a metal weak moments that the real one lacks, so this one's may not be real."]}, "run_times": {"this_property": ["Our DFT code, r²SCAN single point with Bader charges (12 atoms, 500 k-points, spin-polarised): 62 s on 16 vCPUs (AMD EPYC)."]}}